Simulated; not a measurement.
{"formula": "GaGeSb", "space_group": "R-3m", "property": "plasma frequency and Fermi velocity", "method": {"name": "r²SCAN+rVV10", "program": "The DFT code and BoltzTraP2 26.3.1", "known_error": "In our tests on 28 metals, its plasma frequencies missed the measured ones by 13% in the median and were mostly too high, most of all in the magnets Fe and FeSn, at 1.7 and 2.6 times the measured."}, "notes": ["BoltzTraP2 interpolated the bands from 8556 irreducible k-points. The sums over the Fermi surface are at 300 K, without spin–orbit coupling. The plasma frequency is Drude's, unscreened. All electrons are taken to have one mean free path λ, which isn't calculated. Correlations that make electrons heavier are left out."], "caution": "Some of these results are doubtful; see the notes after them.", "structure": {"cell": {"a": 4.202, "c": 31.286}, "sites": [["Ga", "6c", 0, 0, 0.039], ["Ge", "6c", 0, 0, 0.1785], ["Sb", "6c", 0, 0, 0.2632]], "relaxed_in": "r²SCAN+rVV10", "starting_structure": "a calculated one from the Alexandria database"}, "values": {"plasma_frequency_eV": 1.1, "rms_fermi_velocity_1e5_m_per_s": 4.55, "resistivity_times_mean_free_path_1e-16_ohm_m2": 209, "lowest_plasma_frequency_eV": 0.55, "highest_plasma_frequency_eV": 1.29, "resistivity_times_mean_free_path_along_best_axis_1e-16_ohm_m2": 162, "resistivity_times_mean_free_path_along_worst_axis_1e-16_ohm_m2": 507}, "ground_state": {"method": "r²SCAN+rVV10", "program": "dft", "energy_above_hull_meV_per_atom": 94, "magnetic_order": "none"}, "notes_on_the_results": {"notes": ["The plasma frequency is 1.29 eV in the ab plane and 0.55 along c, with a root mean square of 1.10. On their own k-mesh, these sums have 0.060 states per eV and atom at the Fermi level.", "The resistivity times λ is 162 × 10⁻¹⁶ Ω m² in the ab plane and 507 along c, with a harmonic mean of 209.", "These figures aren't quite converged: between the two densest k-meshes that were used, the lowest, the middle and the highest plasma frequency differ by 0.00, 0.06 and 0.06 eV, and their root mean square by 4%.", "In this method it has few carriers, whose number rests on a slight overlap of the bands, so these figures are only rough."]}, "run_times": {"this_property": ["r²SCAN+rVV10 single point with band energies (6 atoms, 392 k-points, bands at 66 k-points): 16 s on 4 vCPUs (AMD EPYC).", "r²SCAN+rVV10 single point with band energies, 12 runs (6 atoms, 392 k-points): from 6 s (bands at 320 k-points) to 37 s (bands at 2,852 k-points) on 16 vCPUs (AMD EPYC), summing to 3.3 min.", "BoltzTraP2, band interpolation and Boltzmann transport, 5 runs (6 atoms, 5 bands): from 5 s (66 irreducible k-points) to 55 s (3,000 irreducible k-points) on 4 vCPUs (Intel Xeon), summing to 77 s.", "BoltzTraP2, band interpolation and Boltzmann transport (6 atoms, 5 bands, 8,556 irreducible k-points): 5.3 min on 32 vCPUs (AMD EPYC).", "Together these used 3.8 vCPU-hours."]}}